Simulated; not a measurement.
{"formula": "K2MnVCl6", "space_group": "P2_1/c", "property": "magnetic ground state among collinear orders", "method": {"name": "r²SCAN+U (U = 1.7 eV on Mn and 1 eV on V)", "program": "dft", "known_error": "On oxides and halides with a U in our tests, it told rightly whether a magnet has a net moment or is an antiferromagnet in 158 of 184, missed measured ordered moments by 0.3 μB on average, and gave an order to 10 of 11 that really have none. Its competing phases and elements may have used any of our builds. Put on one zero, their energies agreed within 0.13 meV per atom in nine of ten, but about one magnetic run in fifty ended in another state."}, "notes": ["The moments are spins alone, and a site's is that within a sphere whose radius is about 0.4 of its atom's shortest bond.", "In our tests on five chlorides and bromides, the gap in r²SCAN with a U was up to 1.5 eV too narrow."], "caution": "Some of these results are doubtful; see the notes after them.", "structure": {"cell": {"a": 6.942, "b": 7.072, "c": 12.12, "beta": 124.9}, "sites": [["K", "4e", 0.2644, 0.0528, 0.7501], ["Mn", "2a", 0, 0, 0], ["V", "2d", 0.5, 0, 0.5], ["Cl", "4e", 0.185, 0.0061, 0.2513], ["Cl", "4e", 0.2413, 0.7063, 0.0334], ["Cl", "4e", 0.3285, 0.209, 0.0334]], "relaxed_in": "r²SCAN+U (U = 1.7 eV on Mn and 1 eV on V)", "starting_structure": "a calculated one from the Open Quantum Materials Database"}, "values": {"magnetic_order": "ferromagnetic", "kind_of_order_is_decided_in_this_method": false, "net_moment_μB_per_formula_unit": 8.0, "magnetisation_T": 0.38, "site_moments_μB": {"Mn": 4.5, "V": 2.55}, "list_of_orders": [{"order": "parallel spins", "energy_meV_per_magnetic_atom": 0}, {"order": "spins opposed in none of the Mn–V pairs at 4.95 Å, half at 4.97 Å and none of the Mn–Mn pairs at 6.94 Å", "energy_meV_per_magnetic_atom": 0.4}, {"order": "spins opposed in half of the Mn–V pairs at 4.95 Å, none at 4.97 Å and none of the Mn–Mn pairs at 6.94 Å", "energy_meV_per_magnetic_atom": 0.6}, {"order": "Mn opposed to V (spins opposed in all of the Mn–V pairs at 4.95 Å, all at 4.97 Å and none of the Mn–Mn pairs at 6.94 Å)", "energy_meV_per_magnetic_atom": 2.7}]}, "ground_state": {"method": "r²SCAN+U", "program": "dft", "energy_above_hull_meV_per_atom": 14}, "notes_on_the_results": {"notes": ["By their coarse meshes of k-points, the list's energies can be several meV off.", "The magnetic order is undecided, since the lowest states are too close to rank with confidence. One of them has opposed spins and no net moment, and the values are for another. The pairs that Cl bridges at over 140° are Mn–Cl–V at 4.95 Å (155°) and 4.97 Å (159°).", "This is the lowest state found from 20 collinear starts. The list's distances and energies, per Mn or V atom, are from rougher runs with fewer k-points, on the structure relaxed from parallel spins. With the full k-points, and relaxed only where that promised a gain, the best other state of short period (spins opposed in half of the Mn–V pairs at 4.95 Å, none at 4.97 Å and all of Mn–Mn at 6.94 Å) lies 0.8 meV per Mn or V atom higher. An order that turns over less often, as with two layers up and two down, or unevenly, as with one spin in four, lies closer to parallel spins, at +0.5 meV per Mn or V atom with the full k-points, but isn't counted as the best other state. At least one more order whose period is longer than the shortest in its direction lies closer too, and isn't counted either. The gap depends on the order: in r²SCAN+U and on the same k-points, another state, with opposed spins and no net moment, has a gap that is 0.16 eV wider. In the rougher runs, an opposed order at +1.0 meV per Mn or V atom has a gap in r²SCAN+U that is 0.36 eV wider than parallel spins'. The list leaves out further states, from +0.6 up."]}}